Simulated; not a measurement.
{"formula": "CsKAu2Se2", "space_group": "Amm2", "property": "spin–orbit splittings at the band edges", "method": {"name": "r²SCAN with spin–orbit coupling", "program": "dft", "known_error": "In our tests on 11 semiconductors with no atom heavier than tellurium, r²SCAN's split-off energies were typically 5% under the measured ones (in Carrier and Wei, arXiv:cond-mat/0403409), while its gaps are usually too narrow, and its spin splittings have had only one test against measurement (Sakano et al., arXiv:1205.3005)."}, "notes": ["The bands, and so the gap, were made self-consistent with spin–orbit coupling, with no atom moved.", "Coordinates of k are in the reciprocal axes of the conventional cell.", "The remaining notes are on the crystal's structure and ground state.", "The gap in r²SCAN+rVV10 is typically 20 to 30% too narrow, by our tests."], "values": {"r²SCAN_gap_without_the_coupling_eV": 2.04, "r²SCAN_gap_with_the_coupling_eV": 1.94, "valence_top_at": "zone-boundary point k = (0, 0, 1)", "conduction_bottom_at": "near k = (0, 0.02, 0.14)", "valence_spin_splitting_meV": 0, "valence_spin_splitting_coefficient_α_eV_Å": 0.07, "conduction_spin_splitting_meV": 7}, "structure": {"cell": {"a": 6.64, "b": 6.808, "c": 8.557}, "sites": [["Cs", "2a", 0, 0, 0], ["K", "2b", 0.5, 0, 0.2732], ["Au", "4c", 0.2478, 0, 0.6205], ["Se", "2a", 0, 0, 0.4101], ["Se", "2b", 0.5, 0, 0.8265]], "relaxed_in": "r²SCAN+rVV10", "starting_structure": "a calculated one from the Open Quantum Materials Database"}, "ground_state": {"method": "r²SCAN+rVV10", "program": "dft", "energy_above_hull_meV_per_atom": 19, "magnetic_order": "none"}, "notes_on_the_results": {"notes": ["Without the coupling, neither edge is a threefold level that lies clear of the other bands, so no split-off energy is given.", "Spins at the valence edge: the band's two branches lie within 1 meV of each other. Near the zone-boundary point k = (0, 0, 1) they part by 2αk, with a linear coefficient α of 0.07 eV Å along [0 1 0] and next to nothing across it. The spins keep mostly to one axis, along [1 0 0]. Their component along it makes up 97% of their squared length, with each direction of k weighted by its splitting squared. Rashba's pattern makes up 68% of the spins' squared length, with the same weights.", "Spins at the conduction edge: the band's two branches lie 7.4 meV apart. The edge lies 0.101 Å⁻¹ from Γ, where time reversal makes them meet, and 43 meV lower than the band there. That is more than the splitting, so the edge has been moved by something else, and no linear coefficient describes it. Close to Γ the band's branches part by 2αk, with α of 0.36 eV Å along [1 0 0], 0.32 along [0 1 0], and next to nothing at right angles to both, which doesn't count as the edge's."]}, "run_times": {"this_property": ["r²SCAN single point, 2 runs (6 atoms): 13 s (60 k-points) and 24 s (192 k-points) on 4 vCPUs (Intel Xeon).", "r²SCAN single point with band energies, 5 runs (6 atoms, 60 k-points): from 15 s (bands at 8 k-points) to 33 s (bands at 76 k-points) on 4 vCPUs (Intel Xeon), summing to 1.7 min.", "r²SCAN+SOC single point with band energies (6 atoms, 60 k-points, with a search for the band edges over many further k-points): 15 s on 16 vCPUs (AMD EPYC).", "Together these used 13 vCPU-minutes."]}}